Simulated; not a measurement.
{"formula": "Na3OsH7", "space_group": "P4_2/mnm", "property": "relaxed structure and formation energy", "method": {"name": "r²SCAN", "program": "dft", "known_error": "On compounds other than oxides and halides in our tests, it missed measured formation enthalpies by 0.06 eV per atom and volumes by 1.6% on average. Its competing phases and elements may have used any of our builds. Put on one zero, their energies agreed within 0.13 meV per atom in nine of ten, but about one magnetic run in fifty ended in another state."}, "notes": ["A learned potential took the relaxation's first steps, and DFT finished it. No distortion of lower symmetry was looked for, except any that an order of spins or orbitals brings, so the crystal may be unstable against one.", "The values with spin–orbit coupling rest on a further run, with no atom moved. All the others leave it out.", "The hull is built from a list of measured and predicted phases of these elements, in the same method. Most of those were relaxed by a learned potential and then loosely by DFT, which in a few left the potential's cell as it was.", "In our tests the cohesive energies of 22 transition metals missed by 0.4 eV per atom on average, and a compound carries its elements' errors in proportion.", "The formation energy leaves out zero-point energy, which matters with so much hydrogen.", "A label such as Na1 counts that element's sites, in the structure's order.", "The formation energy is relative to bcc Na, hcp Os and H₂ molecules.", "Our list of phases has no other structure of this formula, so none was compared.", "The gap in r²SCAN is typically 20 to 30% too narrow, by our tests.", "With spin–orbit coupling a gap in r²SCAN is usually too narrow, so it needn't be nearer the real one than the gap without."], "values": {"formation_energy_eV_per_atom": -0.351, "energy_above_hull_meV_per_atom": 0, "cohesive_energy_eV_per_atom": 2.87, "band_gap_eV": 3.03, "gap_is_direct": true, "least_direct_gap_eV": 3.03, "density_g_per_cm3": 3.73, "volume_Å3_per_atom": 10.78, "magnetic_order": "none", "formation_energy_with_spin_orbit_eV_per_atom": -0.347, "band_gap_with_spin_orbit_eV": 2.92, "least_direct_gap_with_spin_orbit_eV": 2.92, "dimensions_of_bonding": 3, "is_polar": false, "nearest_neighbours_Å": {"Os–H": 1.65, "Na–H": 2.18}, "neighbours": {"Na1": "10 H (6 at 2.18 to 2.33 and 4 at 2.65 to 2.74 Å)", "Na2": "8 H at 2.30 to 2.66 Å", "Os": "7 H at 1.65 to 1.73 Å [OsH₇ pentagonal bipyramid]", "H1": "1 Os at 1.67 Å and 4 Na (2 at 2.30 and 2 at 2.74 Å)", "H2": "1 Os at 1.73 Å and 4 Na (1 at 2.34, 1 at 2.65 and 2 at 2.66 Å)", "H3": "1 Os at 1.65 Å and 3 Na (1 at 2.18 and 2 at 2.32 Å)", "H4": "1 Os at 1.68 Å and 4 Na (2 at 2.33 and 2 at 2.55 Å)"}, "shortest_distances_of_other_pairs_Å": {"Na–Os": 3.13, "Na–Na": 3.14}, "lowest_mixture_of_other_formulas": [{"formula": "Na4OsH6", "space_group": "R-3c", "share_of_atoms": 0.75, "formation_energy_eV_per_atom": -0.324, "structure_is_by_analogy": true}, {"formula": "H2", "share_of_atoms": 0.227}, {"formula": "Os", "share_of_atoms": 0.023}], "energy_above_that_mixture_meV_per_atom": -108}, "structure": {"cell": {"a": 9.504, "c": 5.251}, "sites": [["Na", "4f", 0.117, 0.117, 0], ["Na", "8i", 0.2003, 0.4669, 0], ["Os", "4g", 0.2014, 0.7986, 0], ["H", "4g", 0.3256, 0.6744, 0], ["H", "8i", 0.0684, 0.675, 0], ["H", "8j", 0.2586, 0.2586, 0.2029], ["H", "8j", 0.3972, 0.3972, 0.3033]], "relaxed_in": "r²SCAN", "before_relaxation": {"source": "a calculated one from the Materials Project", "space_group": "P4_2/mnm", "cell": {"a": 9.493, "c": 5.23}, "sites": [["Na", "4f", 0.117, 0.117, 0], ["Na", "8i", 0.2, 0.4657, 0], ["Os", "4g", 0.2018, 0.7982, 0], ["H", "4g", 0.3263, 0.6737, 0], ["H", "8i", 0.0685, 0.6745, 0], ["H", "8j", 0.258, 0.258, 0.2018], ["H", "8j", 0.3968, 0.3968, 0.3018]]}}, "notes_on_the_results": {"notes": ["Through its 10 H, Na1 shares faces with 5 Na and 2 Os, edges with 2 Na and 2 Os, and corners with 8 Na. Through its 8 H, Na2 shares faces with 3 Na and 2 Os, edges with 1 Na and 1 Os, and corners with 10 Na. Through its 7 H, Os shares faces with 6 Na, and edges with 4 Na.", "The relaxed crystal is itself among the listed phases, one from the Materials Project, and the Materials Project or the COD lists a sample in its space group.", "No moments survive from a start with parallel spins.", "The band gap is direct, at Γ."]}, "run_times": {"relaxation_and_ground_state": ["The learned potential PET-MAD, first guess at the structure, which DFT may not use (44 atoms): 14 s on 4 vCPUs (Intel Xeon).", "r²SCAN single point, 2 runs (44 atoms): 10 s (12 k-points) and 23 s (24 k-points, spin-polarised) on 4 vCPUs (AMD EPYC).", "r²SCAN single point (44 atoms, 80 k-points): 7 s on 16 vCPUs (AMD EPYC).", "r²SCAN relaxation (44 atoms, 24 k-points, 6 steps): 9 s on 16 vCPUs (AMD EPYC).", "r²SCAN single point with band energies, 2 runs (44 atoms, 24 k-points): 8 s (bands at 12 k-points) and 11 s (bands at 39 k-points) on 16 vCPUs (AMD EPYC).", "r²SCAN+SOC single point with band energies, 2 runs (44 atoms, 12 k-points): 21 s (bands at 12 k-points) and 23 s (with a search for the band edges over many further k-points) on 16 vCPUs (AMD EPYC).", "Together these used 24 vCPU-minutes."]}}